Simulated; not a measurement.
{"formula": "Cs4IrO5", "space_group": "I4", "property": "magnetic ground state among collinear orders", "method": {"name": "r²SCAN", "program": "dft", "known_error": "On insulators without a U in our tests, it told rightly whether a magnet has a net moment or is an antiferromagnet in 124 of 135, missed measured ordered moments by 0.4 μB on average, and gave an order to 9 of 22 that really have none. Its competing phases and elements may have used any of our builds. Put on one zero, their energies agreed within 0.13 meV per atom in nine of ten, but about one magnetic run in fifty ended in another state."}, "notes": ["The moments are spins alone, and a site's is that within a sphere whose radius is about 0.4 of its atom's shortest bond. That holds only a third to three quarters of a 4d or 5d ion's spin.", "A label such as O1 counts that element's sites, in the structure's order.", "The values with spin–orbit coupling rest on a further run, with no atom moved and the spins started along c. All the others leave it out.", "With spin–orbit coupling a gap in r²SCAN is usually too narrow, so it needn't be nearer the real one than the gap without.", "The magnetic orders were compared without spin–orbit coupling, which is strong on Ir, and can change which is lowest."], "caution": "Some of these results are doubtful; see the notes after them.", "values": {"magnetic_order": "antiferromagnetic", "kind_of_order_is_decided_in_this_method": true, "net_moment_μB_per_formula_unit": 0.0, "site_moments_μB": {"Ir": [1.02, -1.02], "O1": [0.21, -0.21], "O2": [0.25, -0.25]}, "with_spin_orbit": {"sizes_of_spin_moments_μB": {"Ir": 0.96, "O": 0.23}}, "without_it_on_the_same_k_points": {"sizes_of_spin_moments_μB": {"Ir": 1.01, "O": 0.25}}, "list_of_orders": [{"order": "the ground state's order (spins opposed in none of the Ir–Ir pairs at 5.89 Å and all at 6.93 Å)", "energy_meV_per_magnetic_atom": -3.4}, {"order": "spins opposed in all of the Ir–Ir pairs at 5.89 Å and half at 6.93 Å", "energy_meV_per_magnetic_atom": -2.4}, {"order": "spins opposed in none of the Ir–Ir pairs at 5.89 Å and half at 6.93 Å", "energy_meV_per_magnetic_atom": -2.2}, {"order": "parallel spins", "energy_meV_per_magnetic_atom": 0}]}, "structure": {"cell": {"a": 8.867, "c": 5.894}, "sites": [["Cs", "8c", 0.1045, 0.2991, 0], ["Ir", "2a", 0, 0, 0.4554], ["O", "2a", 0, 0, 0.1421], ["O", "8c", 0.069, 0.2028, 0.5048]], "relaxed_in": "r²SCAN", "starting_structure": "a calculated one from the Alexandria database"}, "ground_state": {"method": "r²SCAN", "program": "dft", "energy_above_hull_meV_per_atom": 35}, "notes_on_the_results": {"notes": ["By their coarse meshes of k-points, the list's energies can be several meV off.", "Spins are parallel out to 5.89 Å, and opposed in all of the Ir–Ir pairs at 6.93 Å and in none at 8.87 Å. The spins form alternating (100) layers, 4.4 Å apart.", "This is the lowest state found from five collinear starts. The list's distances and energies, per Ir, are from rougher runs with fewer k-points, on the structure relaxed from parallel spins. With the full k-points, and relaxed only where that promised a gain, this state lies 3.4 meV per Ir below parallel spins. Relaxing this order promised next to no gain, so its structure is the one to which the parallel start relaxed. The list leaves out the state without moments, which lies at +919.", "Without a U, the gap in r²SCAN of a compound with moments on an open d shell can be several times too narrow."]}}